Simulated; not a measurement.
{"formula": "SrAu5", "space_group": "F-43m", "property": "Mössbauer parameters", "of": {"nucleus": "197Au"}, "method": {"name": "r²SCAN", "program": "dft", "known_error": "Those of linear gold(I) were 11 to 38% too small, and those of square-planar gold(III) up to 1.9 mm/s off, most of all where the measured one is near zero."}, "notes": ["Spin–orbit coupling is left out, which can move the gradients at and beside Au. In our tests it moved some heavy elements' by next to nothing, and Bi's in Bi₂Se₃ by over half."], "caution": "The crystal's structure or ground state is in some doubt; see the notes after the results.", "structure": {"cell": {"a": 7.895}, "sites": [["Sr", "4a", 0, 0, 0], ["Au", "4c", 0.25, 0.25, 0.25], ["Au", "16e", 0.6245, 0.6245, 0.6245]], "relaxed_in": "r²SCAN", "starting_structure": "a guess, made by putting other elements into another crystal's structure, and relaxing or resizing it with learned potentials"}, "values": {"sites": {"Au1": {"isomer_shift_mm_per_s": null, "quadrupole_splitting_mm_per_s": 0}, "Au2": {"isomer_shift_mm_per_s": null, "quadrupole_splitting_mm_per_s": -2.97, "Vzz_1e21_V_per_m2": -28.0, "asymmetry": 0, "Vzz_axis": "along ⟨111⟩"}}}, "ground_state": {"method": "r²SCAN", "program": "dft", "energy_above_hull_meV_per_atom": 29, "magnetic_order": "none"}, "notes_on_the_results": {"notes": ["The parameters are for atoms at rest. Velocities are for the γ ray of 77.3 keV. The splitting has the sign of eQVzz, for the ground level's tabulated quadrupole moment Q of +547 mb (Stone, IAEA, INDC(NDS)-0833, 2021). A site's number counts its element's sites in the structure's order.", "At Au1 the isomer shift comes out as +1.70 mm/s.", "At Au2 the isomer shift comes out as +1.70 mm/s.", "By Löwdin's projections in the DFT code, Au1's d orbitals hold 9.81 electrons; Au2's d orbitals hold 9.71 electrons, and dxy + dx²−y² − (dxz + dyz)/2 − dz² is +0.05, with z along the axis of Vzz. These counts move charge from anions to cations, so they compare only between sites with like neighbours, and to about 0.03 electron. A positive imbalance makes Vzz more positive, but uneven p orbitals, which aren't counted, often outweigh it.", "The isomer shift is against a source in Pt, from the density at the nucleus by a straight line that is fitted to the measured shifts of 12 sites. It misses those by nearly a fifth of their range, so the shift isn't given as a value.", "The remaining notes are on the crystal's structure and ground state.", "The crystal lies 29 meV per atom above another structure of this formula, a measured one (COD 1510572) in space group P6/mmm."]}, "run_times": {"this_property": ["r²SCAN single point with electric field gradients (6 atoms, 15×15×15 k-mesh): 67 s on 4 vCPUs (Intel Xeon).", "r²SCAN single point with electric field gradients on a coarser k-mesh as a check (6 atoms, 12×12×12 k-mesh): 83 s on 4 vCPUs (Intel Xeon).", "r²SCAN single point (6 atoms, 9×9×9 k-mesh): 14 s on 4 vCPUs (Intel Xeon).", "Together these used 11 vCPU-minutes."]}}